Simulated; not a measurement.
{"formula": "La4IrSi", "space_group": "P2_1/m", "property": "Bader charges", "method": {"name": "r²SCAN, with Bader's analysis of the density", "program": "our DFT code", "known_error": "In our tests on over 100 crystals, our DFT code's and VASP's mean charges of an element differed by 0.01 e in the median, and by about 0.3 e at most, in perchlorates, where our DFT code's match a calculation with all the electrons."}, "notes": ["Sites are numbered by element in the order of the structure's list, and are given only where an element's atoms differ by 0.05 e or more.", "A Bader charge is not an oxidation state: in a salt it's usually smaller, and in an alloy it also counts how the atoms share the space.", "Our own script averages the atoms' charges, and gives any maximum of the density on a bond between two like atoms of a non-metal or metalloid to those atoms.", "Electrons between the atoms, as in an electride, count as an atom's unless the density has a maximum there.", "The values leave out spin–orbit coupling."], "caution": "The crystal's structure or ground state is in some doubt; see the notes after the results.", "values": {"mean_charges_e": {"La": 1.06, "Ir": -2.31, "Si": -1.95}, "charges_of_unlike_sites_e": {"La1": 1.07, "La2": 1.2, "La3": 0.99}, "mean_basin_volumes_Å3": {"La": 27.8, "Ir": 35.4, "Si": 36.2}}, "structure": {"cell": {"a": 6.473, "b": 6.997, "c": 8.068, "beta": 91.33}, "sites": [["La", "2e", 0.0979, 0.25, 0.1003], ["La", "2e", 0.8639, 0.25, 0.5969], ["La", "4f", 0.4135, 0.5004, 0.7719], ["Ir", "2e", 0.7103, 0.25, 0.931], ["Si", "2e", 0.3112, 0.25, 0.4547]], "relaxed_in": "r²SCAN", "starting_structure": "a calculated one from the Alexandria database"}, "ground_state": {"method": "r²SCAN", "program": "our DFT code", "energy_above_hull_meV_per_atom": 80, "magnetic_order": "ferromagnetic", "kind_of_order_is_decided_in_this_method": false}, "notes_on_the_results": {"notes": ["The remaining notes are on the crystal's structure and ground state.", "The magnetic order is undecided, since a rougher run with opposed spins, which are slight within the atomic spheres, ended near or below parallel spins and wasn't followed up. DFT often gives a metal weak moments that the real one lacks, so this one's may not be real."]}, "run_times": {"this_property": ["Our DFT code, r²SCAN single point with Bader charges, 2 runs (12 atoms, 252 k-points, spin-polarised): 70 s to 2.0 min each on 16 vCPUs (AMD EPYC)."]}}